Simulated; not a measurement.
{"formula": "V6Mo2Mn", "space_group": "C2/m", "property": "plasma frequency and Fermi velocity", "method": {"name": "r²SCAN", "program": "The DFT code and BoltzTraP2 26.3.1", "known_error": "In our tests on 28 metals, its plasma frequencies missed the measured ones by 13% in the median and were mostly too high, most of all in the magnets Fe and FeSn, at 1.7 and 2.6 times the measured."}, "notes": ["BoltzTraP2 interpolated the bands from 13523 irreducible k-points. The sums over the Fermi surface are at 300 K, without spin–orbit coupling. The plasma frequency is Drude's, unscreened. All electrons are taken to have one mean free path λ, which isn't calculated. Correlations that make electrons heavier are left out.", "These are the figures of the magnetic order that is given, and can change much with that order.", "The remaining notes are on the crystal's structure and ground state.", "r²SCAN can give a metal moments that are too large, or that the real one lacks, and can choose the wrong order."], "structure": {"cell": {"a": 8.822, "b": 4.327, "c": 7.725, "beta": 124.45}, "sites": [["V", "4i", 0.0042, 0, 0.6705], ["V", "4i", 0.331, 0, 0.1077], ["V", "4i", 0.3361, 0, 0.4476], ["Mo", "4i", 0.3322, 0, 0.7747], ["Mn", "2a", 0, 0, 0]], "relaxed_in": "r²SCAN", "starting_structure": "a calculated one from the Alexandria database"}, "values": {"plasma_frequency_eV": 4.11, "rms_fermi_velocity_1e5_m_per_s": 3.11, "resistivity_times_mean_free_path_1e-16_ohm_m2": 10.0, "lowest_plasma_frequency_eV": 3.66, "highest_plasma_frequency_eV": 4.62, "resistivity_times_mean_free_path_along_best_axis_1e-16_ohm_m2": 7.7, "resistivity_times_mean_free_path_along_worst_axis_1e-16_ohm_m2": 12.8}, "ground_state": {"method": "r²SCAN", "program": "dft", "energy_above_hull_meV_per_atom": 62, "magnetic_order": "antiferromagnetic"}, "notes_on_the_results": {"notes": ["The plasma frequency is 4.62 eV along b, 4.00 along [101] and 3.66 at 9° from [10−1], with a root mean square of 4.11. On their own k-mesh, these sums have 0.90 states per eV and atom at the Fermi level.", "The resistivity times λ is 7.70 × 10⁻¹⁶ Ω m² along b, 10.9 at 15° from the normal to the bc plane and 12.8 at 15° from c, with a harmonic mean of 10.0."]}, "run_times": {"this_property": ["r²SCAN single point with band energies, 62 runs (18 atoms, 384 k-points, spin-polarised): from 58 s (bands at 333 k-points) to 1.8 min (bands at 320 k-points) on 16 vCPUs (AMD EPYC), summing to 83 min.", "BoltzTraP2, band interpolation and Boltzmann transport, 4 runs (18 atoms, 30 bands): from 7 s (100 irreducible k-points) to 27 s (1,744 irreducible k-points) on 4 vCPUs (AMD EPYC), summing to 52 s.", "BoltzTraP2, band interpolation and Boltzmann transport, 2 runs (18 atoms, 30 bands): 84 s (4,816 irreducible k-points) and 10 min (13,523 irreducible k-points) on 32 vCPUs.", "Together these used 28 vCPU-hours."]}}